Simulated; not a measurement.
{"formula": "Cr5Mn4", "space_group": "I4/mmm", "property": "orbital make-up of the electronic states", "method": {"name": "r²SCAN, with Löwdin's projections of the states", "program": "our DFT code", "known_error": "In our tests on 61 crystals, our DFT code and VASP agreed within 0.05 eV on a centre and 1 point on a share nine times in ten, but another choice of orbitals often changes a share by 10 to 60% of itself, and typically moves a centre by 0.1 eV, or by 0.3 for an early metal's d and 0.7 for a metal's p."}, "notes": ["Our DFT code projects the states on free atoms' orbitals, made orthogonal by Löwdin's method, and our own script averages over energy, so counts and shares are approximate.", "A shell's centre is the mean energy of the middle 80% of its filled states, over all its element's atoms, and its marks are the means around their 10% and 90% points. Its count includes its share of the bonds, so a formally empty shell has one too.", "Energies are from the Fermi level, and states are counted down to −12 eV, or −17 for Cr 3d. A shell may have gaps between its marks, so its centre is a mean and needn't be a level. Weight in a distant band can pull a mark far out, and the centre too.", "Densities of states are of both spins, and are converged to about 5%, except beside narrow peaks and in dips. Those at the Fermi level are averaged over about 0.1 eV, so beside a steep edge they take in its tail.", "The rest of the states lies in shells that aren't named, such as most elements' outer s, or in no orbital, as between the atoms. Most metals' empty p shells aren't projected on, so their neighbours' counts and shares take in part of that weight.", "The remaining notes are on the crystal's structure and ground state.", "r²SCAN puts the magnetic metals Cr, Fe and Co too low in energy beside many of their compounds, so one that has been made can seem unstable, most of all where that element is among its competing phases.", "r²SCAN can give a metal moments that are too large, or that the real one lacks, and can choose the wrong order.", "r²SCAN's large moments on Cr or Mn made several metals' volumes over 5% too large in our tests."], "values": {"filled_shells": {"Cr 3d": {"electrons_per_atom": 5.1, "centre_eV": -2.55, "lower_mark_eV": -4.0, "upper_mark_eV": -1.3}, "Mn 3d": {"electrons_per_atom": 5.6, "centre_eV": -3.47, "lower_mark_eV": -4.5, "upper_mark_eV": -1.6}}, "states_at_the_fermi_level_per_eV_per_atom": 0.65, "mean_states_per_eV_per_atom_in_ranges_from_the_fermi_level": {"−1.5 to 0 eV": 0.47, "−0.3 to 0 eV": 0.67, "0 to 0.3 eV": 0.69, "0 to 1.5 eV": 1.27}, "shares_at_the_fermi_level_percent": {"Cr 3d": 37, "Mn 3d": 37, "the rest": 26}, "states_at_the_fermi_level_per_eV_per_atom_of_its_element": {"Cr 3d": 0.43, "Mn 3d": 0.54}}, "structure": {"cell": {"a": 9.209, "c": 2.983}, "sites": [["Cr", "2a", 0, 0, 0], ["Cr", "8h", 0.3339, 0.3339, 0], ["Mn", "8i", 0.3292, 0, 0]], "relaxed_in": "r²SCAN", "starting_structure": "a calculated one from the Alexandria database"}, "ground_state": {"method": "r²SCAN", "program": "our DFT code", "energy_above_hull_meV_per_atom": 41, "magnetic_order": "antiferromagnetic"}, "notes_on_the_results": {"notes": ["Within 1.5 eV of the Fermi level the density of states, per eV and atom and averaged over about 0.1 eV, is highest (2.10) at the upper end of that range. Within 1.5 eV of the Fermi level it is lowest (0.24) at −1.00 eV."]}, "run_times": {"this_property": ["Our DFT code, r²SCAN single point with density of states (18 atoms, 192 k-points, 1,078-point k-mesh for the density of states, spin-polarised): 56 s on 16 vCPUs (AMD EPYC)."]}}